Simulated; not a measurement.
{"formula": "Ba2(CN2)Br2", "space_group": "C2/m", "property": "refractive index and optical absorption", "method": {"name": "r²SCAN+rVV10 by independent particles, moved to HSE06's gap, without excitons, local fields, phonons or spin–orbit coupling", "program": "dft", "known_error": "In our tests on 54 crystals with direct gaps over 1.2 eV, it missed the refractive index measured below the gap by 3% on average, while Abbe numbers were about a quarter too high, and absorption near the edge was often only half the measured."}, "notes": ["Local fields, which are strong in a molecule or a molecular ion, would lower the index most along its bonds, and can halve the birefringence.", "The onsets rest on HSE06's gap, which is too narrow in such halides, and leave out excitons, which lower a real edge and so take back part of that error. In our tests on five, that gap lay from 1.5 eV under the measured edge of absorption to 0.3 above it.", "Coordinates of k are in the reciprocal axes of the conventional cell.", "The remaining notes are on the crystal's structure and ground state.", "The gap in r²SCAN+rVV10 is typically 20 to 30% too narrow, by our tests."], "structure": {"cell": {"a": 10.373, "b": 4.656, "c": 7.651, "beta": 96.46}, "sites": [["Ba", "4i", 0.3243, 0, 0.2152], ["C", "2a", 0, 0, 0], ["N", "4i", 0.1102, 0, 0.954], ["Br", "4i", 0.3666, 0, 0.6547]], "relaxed_in": "r²SCAN+rVV10", "starting_structure": "a calculated one, made by putting other elements into a structure from the Materials Project or the Crystallography Open Database and relaxing it with the learned potential PET-OMat"}, "values": {"refractive_index_at_long_wavelengths": 1.82, "electronic_permittivity": 3.32, "refractive_index_at_589_nm": 1.86, "refractive_index_at_589_nm_by_polarisation": {"along b": 1.77, "at 22° from c": 1.78, "at 15° from a": 2.01}, "birefringence_at_long_wavelengths": 0.22, "birefringence_at_589_nm": 0.243, "abbe_number": 33, "onset_of_direct_absorption_at_1_per_μm_eV": 5.25, "onset_above_band_gap_eV": 0.2, "onset_of_direct_absorption_at_10_per_μm_eV": 5.36, "direct_absorption_at_589_nm_per_μm": 0, "efficiency_of_an_ideal_solar_cell_0.5_μm_thick_by_direct_absorption_percent": 0.0}, "ground_state": {"method": "r²SCAN+rVV10", "program": "dft", "energy_above_hull_meV_per_atom": 0, "magnetic_order": "none"}, "notes_on_the_results": {"notes": ["Every transition is moved up by 0.82 eV, which makes the least direct gap 5.23 eV, as in HSE06. The band gap in HSE06 is 5.05 eV, and without phonons nothing is absorbed between the two.", "The transition across r²SCAN+rVV10's least direct gap, at a point near k = (1, 0.27, 0), is weak: its Kane energy 2|p|²/m is 0.10 eV, as a mean over polarisations. The first transition at that point whose mean Kane energy is 1 eV or more lies 1.01 eV higher.", "The polarisations' onsets lie close together: their spread, from where one reaches 1 per μm to where all do, is 0.03 eV.", "Up to 12 eV, the mean ε₂, smoothed by 0.1 eV, has a peak of 5.5 at 8.2 eV."]}, "run_times": {"this_property": ["HSE06 single point with band energies (7 atoms, 30 k-points, bands at 7 k-points): 10 s on 16 vCPUs (Intel Xeon).", "r²SCAN+rVV10 single point with independent-particle optics (7 atoms, 96 k-points, 24-point k-mesh for the optics, 68 bands, k·p interpolation between the k-points): 25 s on 4 vCPUs (AMD EPYC).", "r²SCAN+rVV10 single point with independent-particle optics (7 atoms, 96 k-points, 1 k-point for the optics, 28 empty bands): 19 s on 4 vCPUs (AMD EPYC).", "Together these used 5.6 vCPU-minutes."]}}